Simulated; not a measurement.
{"formula": "LaGaO3", "space_group": "Pnma", "property": "the electronic and static permittivities, Born charges and optical vibrations at Γ", "method": {"name": "the dielectric response, starting from the crystal as relaxed in HSEsol", "program": "our DFT code", "run_in": "HSEsol", "by_quantity": ["birefringence: HSEsol, of the electrons alone, at long wavelengths; in size", "refractive index: HSEsol, of the electrons alone, at long wavelengths"], "in_general": "Perturbation theory gives the electronic permittivity and, except in most magnets, the Born charges. Where it can't take the ground state's functional, another stands in. Harmonic vibrations give the ions' part. Against measurements, r²SCAN's electronic permittivity was typically 5% off (HSE06's 2%), at worst 31% high or 66% low, and the top frequency 3%. Across 120 crystals, r²SCAN's static permittivity was typically 4% off below 20, and 21% above. Our DFT code gives the electrons' response and force constants. A repeat uses VASP. Our own scripts take slopes where runs give only forces or Berry phases, impose symmetry and sum rules, find the modes, and apply Gonze and Lee's formulas.", "caveats": ["Our DFT code calculated the response to a field and the vibrations at Γ by perturbation theory in HSEsol, for the relaxed crystal. The force constants come from a coarser k-mesh than usual, and are corrected by the change that r²SCAN shows between the two. The field's k-mesh was a little too coarse. So the response is corrected by two thirds of the change that r²SCAN shows from that mesh to a converged one, since HSE06's electronic permittivity changed by about that share in our tests."]}, "values": {"electronic_permittivity": 4.38, "static_permittivity": 24.7, "refractive_index": 2.094, "birefringence": 0.032, "lowest_optical_vibration_at_Γ_in_cm⁻¹": 71, "highest_vibration_at_Γ_without_the_longitudinal_shift_in_cm⁻¹": 737, "highest_vibration_at_Γ_with_the_longitudinal_shift_in_cm⁻¹": 737}, "structure": {"cell": {"a": 5.451, "b": 7.705, "c": 5.469}, "sites": [["La", "4c", 0.0232, 0.25, 0.4941], ["Ga", "4a", 0, 0, 0], ["O", "4c", -0.0097, 0.25, 0.93], ["O", "8d", 0.2248, 0.5376, 0.7254]], "relaxed_in": "HSEsol", "starting_structure": "a measured one from the Crystallography Open Database"}, "notes_on_the_results": {"notes": ["Our DFT code calculated the response to a field and the vibrations at Γ by perturbation theory in HSEsol, for the relaxed crystal. The force constants come from a coarser k-mesh than usual, and are corrected by the change that r²SCAN shows between the two. The field's k-mesh was a little too coarse. So the response is corrected by two thirds of the change that r²SCAN shows from that mesh to a converged one, since HSE06's electronic permittivity changed by about that share in our tests. Uncorrected, its mean is 4.37.", "Electronic permittivity ε∞, with the ions held: 4.35 along a, 4.33 along b and 4.46 along c, with a mean of 4.38. Well below the gap and above the vibrations, the mean gives a refractive index of 2.094, and the birefringence is 0.032.", "Born charges in e, as means over directions: La +4.24, Ga +3.33, O1 −2.53 (principal values −2.70, −2.66 and −2.22), O2 −2.52.", "Static permittivity, with the ions free and the cell held: 27.8 along a, 23.3 along b and 22.9 along c, with a mean of 24.7. Of the 20.3 that the ions add to the mean, 3.64 comes from the vibration at 157 cm⁻¹ (kinetic energy 45% La, 28% Ga and 27% O), 2.33 from that at 275 cm⁻¹ (51% Ga and 49% O) and 2.21 from that at 175 cm⁻¹ (44% La, 36% Ga and 20% O). The lowest vibration that adds 0.1 or more is at 127 cm⁻¹ (77% La and 19% Ga), and adds 0.68. The polar vibrations' mean frequency, weighted by what each adds and taken over inverse squares, is 204 cm⁻¹.", "Optical vibrations at Γ, without the longitudinal shift, run from 71 to 737 cm⁻¹, and number 57. The lowest one's kinetic energy is 78% La and 22% O, and the highest one's 100% O. With the field that a long polar wave brings, the polar vibrations reach 682 cm⁻¹ at most, so the highest frequency is still the 737 of one that isn't polar."]}, "run_times": {"this_calculation": ["Our DFT code, HSEsol DFPT Γ-point phonons with their ground state (20 atoms, 3×3×3 k-mesh): 15 min on 16 vCPUs (AMD EPYC).", "Our DFT code, r²SCAN DFPT Γ-point phonons with their ground state, 2 runs (20 atoms): 95 s (3×3×3 k-mesh) and 1.8 min (36 k-points) on 16 vCPUs (AMD EPYC).", "Our DFT code, HSEsol single point (20 atoms, 18 k-points): 31 s on 16 vCPUs (AMD EPYC).", "Our DFT code, HSEsol DFPT permittivity and Born charges with their ground state (20 atoms, 18 k-points): 5.7 min on 16 vCPUs (AMD EPYC).", "Our DFT code, r²SCAN DFPT permittivity and Born charges with their ground state, 2 runs (20 atoms): 39 s (18 k-points) and 2.7 min (36 k-points, 144-point k-mesh for the field's response in a reduced basis) on 16 vCPUs (Intel Xeon).", "Together these used 7.5 vCPU-hours."]}}